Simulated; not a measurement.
{"property": "core-level binding energies and their shifts (XPS)", "surface": "Si(100)-(2×1), with one OH and one H on each dimer, and every OH on the same side of the row", "species": "MeOH (methanol), adsorbed whole. No atom of it is within bonding distance of the surface. It donates 1 hydrogen bond and accepts 1 hydrogen bond.", "structure_from": "r²SCAN+rVV10 in our DFT code relaxed it, after a search with a learned potential. It's the lowest structure found in which the adsorbate stays whole, and its reactions, which may lead lower, weren't searched for. In that functional it lies at -0.76 eV from the clean slab and the free adsorbate.", "series": ["Core levels after adsorption of water and the alcohols, ROH, on Si(100)-(2×1), with one OH and one H on each dimer, and every OH on the same side of the row, changing the group R", "Core levels after adsorption of MeOH on the hydroxylated (100) faces of Si and Ge, changing the share of Ge", "Core levels after adsorption of MeOH on Si(100), changing how the surface is ended"], "slab": "The slab was cut from the bulk crystal, with 7 atomic layers and an H-capped back. The lowest 2 layers and their H are held. The best arrangements from annealing with the learned potential PET-MAD-S were at most 0.01 eV lower in DFT. Here its cell has 56 Si, 28 H, 5 O and C in all, on 1.18 nm², which makes 0.85 of the added species per nm². The clean face is metastable, as a rearranged form of a slab of 84 atoms lies about 0.8 eV lower in r²SCAN+rVV10.", "definition": "A binding energy is the energy that takes one electron out of that atom's core shell, with the other electrons relaxed and the nuclei held, as in the main line of an X-ray photoelectron spectrum (XPS). It counts from the clean face's vacuum level, with the substrate's own lines held where they are on the clean face, as spectra are aligned in practice. A measured spectrum counts from the sample's Fermi level, and so lies several eV lower, so it's the distances between the lines here, the substrate's included, that compare with one. A shift is this line less the other, so that a positive one is a higher binding energy. Its initial-state part is the change in the depth of the shell's Kohn–Sham level without a hole, and its final-state part is the rest, which is negative where the hole is better screened. Satellites, multiplets and vibrations are left out.", "method": "Plane-wave PAW DFT in VASP 6.6.1, in r²SCAN, HSE06 and PBEsol, all on that one structure, with a cutoff of 450 eV, real-space projectors, Gaussian smearing of 0.05 eV, a shifted 2×2 mesh, and the Coulomb kernel cut off across the vacuum. The PAW files are Si_GW, H, O and C. Each energy is the difference of two self-consistent total energies, with and without the hole (ΔSCF). The hole is spherical and has no spin, and the rest of the core is frozen. The runs have no spin. The electron leaves the slab. Our own classical correction turns the thin slab, with a hole in every cell, into a thick solid with one hole. It treats the hole as a charge in a layered dielectric (after Komsa and Pasquarello, Phys. Rev. Lett. 110, 095505, 2013), whose permittivity is the slab's own answer to a field in r²SCAN. With a hole the bands' fillings are held, with few or no empty bands, so VASP's warnings of too few bands and of their order are expected. The energy is minimised until a step gains under 3 meV, or for at most 16 steps (twice, if those still gain over 30), in PBEsol from the ground state's orbitals, and then in each other functional from the last one's. That aims at the state which grows out of the ground state, though where the hole pulls an empty level down, electrons can drift into it. HSE06 took one point of that mesh, plus r²SCAN's change from there to the whole mesh. Charges are Bader's, from critic2, and count the hole's own. They're only a rough guide to a shift, since a hole makes its atom's basin swell, and the border between two atoms of one element moves easily. So a species' gain of Bader electrons overstates what the hole draws from the slab, most of all where its atom is bonded to the surface. A bond here is a distance within about 0.4 Å of the sum of two covalent radii.", "scale": "The calculation gives only differences, so each functional is made to match one measured line of each element, which no shift depends on: O 1s at 539.9 eV in H2O gas (as given by Ozaki et al., 2016); C 1s at 290.84 eV in CH4 gas (as given by Wang and Chong, 2025); Si 2p3/2 at 107.1 eV in SiH4 gas (our estimate from the 107.3 eV that Ozaki et al., 2016 give for Si 2p, which we take for the doublet's centre).", "known_errors": "Our lab check was on bare and ended faces of Si, Ge, diamond and SiC, small organic molecules on Si and Ge, and bare III–V faces. r²SCAN missed 31 measured shifts between two lines of one element in one sample by 0.12 eV on average, or 25% of their mean size (HSE06 by 0.12 eV and PBEsol by 0.14 eV), and by 0.6 at most, and had the right sign in 24 of the 25 of 0.2 eV or more. It missed 6 distances between lines of unlike elements by 0.17 eV on average, or 0.06% (HSE06 by 0.16 eV and PBEsol by 0.24 eV), and by 0.3 at most. In a change of those from one species or surface to another it missed by 0.23 eV, or 25% of the changes' mean size. That met our own marks. On the molecules by which we chose the PAW files, r²SCAN's shifts differed on average from those of all-electron PySCF, whose whole core relaxes, by 0.03 eV for O (2%; 8 molecules; 0.05 eV in the final-state part alone), 0.05 eV for C (1%; 10 molecules; 0.03 eV in the final-state part alone) and 0.18 eV for Si (7%; 6 molecules; 0.11 eV in the final-state part alone). In tests on a few insulators and semiconductors, a line moved by 0.03 eV on average and 0.16 at most with the holes twice as far apart, at the same coverage (21 holes, in PBEsol); by 0.03 eV on average and 0.10 at most with a thicker slab (9 holes, in PBEsol); by 0.01 eV on average and 0.08 at most with a finer k-mesh (15 holes, in PBEsol); by 0.03 eV on average and 0.13 at most with a cutoff of 600 eV and exact projectors (9 holes, in r²SCAN). No shift of a surface species from a free molecule was checked against measurements, and such a one also has the error of the face's vacuum level. The lines are for this coverage, and include the field of the species in the other cells. In three PBEsol tests outside metals, a quarter of the coverage moved a line by 0.14 to 0.37 eV, or 14 to 27% of the species' change to the vacuum level. A line also depends on its structure: bonds 0.02 Å shorter moved one molecule's Hf 4f by 0.22 eV.", "substrate": {"about": "Its own lines are of a hole on one atom near the clean slab's middle, which is only 6 Å under its outermost atoms, moved by their initial-state shifts to the mean of that element's atoms there.", "binding_energy_eV": {"Si 2p3/2": {"r²SCAN": 103.57, "HSE06": 103.68, "PBEsol": 103.71}}, "standard_deviation_of_those_atoms'_levels_in_r²SCAN_eV": {"Si": 0.15}, "electronic_permittivity_in_the_slab's_middle_in_r²SCAN": 11.3, "change_of_the_vacuum_level_from_the_clean_face's_in_r²SCAN_eV": 0.16}, "lines": [{"line": "O 1s", "atom": "O1", "which_is": "O in MeOH (which has no bond to the surface), bonded to H and C", "atoms_like_it_with_itself": 1, "bond_lengths_ang": {"H": [0.98], "C": [1.43]}, "hydrogen_bonds": ["accepted from O, 1.65 Å from the H", "donated to O, 1.78 Å from the H"], "height_over_the_clean_face's_outermost_heavy_atom_ang": 1.4, "binding_energy_eV": {"r²SCAN": 537.36, "HSE06": 537.35, "PBEsol": 537.4}, "shifts": [{"from": "free MeOH's O bonded to H and C", "eV": {"r²SCAN": -1.74, "HSE06": -1.75, "PBEsol": -1.78}, "initial-state_part_in_r²SCAN_eV": 0.23, "final-state_part_in_r²SCAN_eV": -1.97}], "in_r²SCAN": {"bader_charge_without_and_with_the_hole_e": [-1.24, null], "species'_gain_of_bader_electrons_with_the_hole": 0.14, "correction_for_the_hole's_images_already_included_eV": 3.0}}, {"line": "C 1s", "atom": "C2", "which_is": "C in MeOH (which has no bond to the surface), bonded to 3 H and O", "atoms_like_it_with_itself": 1, "bond_lengths_ang": {"H": [1.09, 1.09, 1.1], "O": [1.43]}, "height_over_the_clean_face's_outermost_heavy_atom_ang": 1.2, "binding_energy_eV": {"r²SCAN": 290.87, "HSE06": 290.89, "PBEsol": 290.78}, "shifts": [{"from": "free MeOH's C bonded to 3 H and O", "eV": {"r²SCAN": -1.64, "HSE06": -1.63, "PBEsol": -1.7}, "initial-state_part_in_r²SCAN_eV": 0.06, "final-state_part_in_r²SCAN_eV": -1.7}], "in_r²SCAN": {"bader_charge_without_and_with_the_hole_e": [0.48, -0.59], "species'_gain_of_bader_electrons_with_the_hole": 0.09, "correction_for_the_hole's_images_already_included_eV": 3.0}}], "agreement_of_the_functionals": {"shifts_whose_sign_they_agree_on": 2, "shifts_whose_sign_they_disagree_on": 0, "their_mean_span": "0.06 eV, or 3% of the shifts' mean size"}, "clean_face's_top_atoms'_binding_energies_in_r²SCAN_eV": ["O bonded to H and Si, 0.0 Å deep: 536.60"], "structure": {"about": "In Å, with z along the outward normal. The atoms with lines are numbered, and the rest of the species and the slab's nearest atoms follow.", "cell_ang": [[10.872, 0.0, 0.0], [0.0, 10.872, 0.0], [0.0, 0.0, 23.0]], "atoms": ["O1 0.00 0.00 0.00", "C2 -0.98 1.02 -0.18", "H -1.13 1.25 -1.24", "H -1.92 0.64 0.22", "H -0.71 1.93 0.35", "H 0.83 0.34 -0.38", "H -0.59 -1.30 -0.83", "O 2.05 1.13 -1.42", "H 2.63 1.84 -1.11", "O -1.04 -1.96 -1.41", "H -3.78 1.20 -1.55", "H -1.00 3.95 -1.55", "Si 2.39 0.58 -2.97", "Si -2.30 2.49 -4.16", "Si -4.11 1.57 -2.97", "Si -1.38 4.30 -2.96"]}, "run_times": ["the ground state of a slab in VASP, in PBEsol and then r²SCAN, with its answer to a field (90 atoms): 532 s on 16 vCPUs (AMD EPYC).", "the ground state of a slab in VASP, in PBEsol and then r²SCAN and then HSE06 (90 atoms): 527 s on 16 vCPUs (AMD EPYC).", "a core hole of a slab in VASP, in PBEsol and then r²SCAN, 2 runs (90 atoms): 251 to 486 s each on 16 vCPUs (AMD EPYC, Intel Xeon).", "a core hole of a slab in VASP, in PBEsol and then r²SCAN and then HSE06, 2 runs (90 atoms): 268 to 329 s each on 16 vCPUs (AMD EPYC)."]}